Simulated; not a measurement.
{"formula": "Ca3MgO", "space_group": "Pm-3m", "property": "Bader charges", "method": {"name": "r²SCAN, with Bader's analysis of the density", "program": "our DFT code", "known_error": "In our tests on over 100 crystals, our DFT code's and VASP's mean charges of an element differed by 0.01 e in the median, and by about 0.3 e at most, in perchlorates, where our DFT code's match a calculation with all the electrons."}, "notes": ["A Bader charge is not an oxidation state: in a salt it's usually smaller, and in an alloy it also counts how the atoms share the space.", "Our own script averages the atoms' charges, and gives any maximum of the density on a bond between two like atoms of a non-metal or metalloid to those atoms.", "Electrons between the atoms, as in an electride, count as an atom's unless the density has a maximum there."], "structure": {"cell": {"a": 4.959}, "sites": [["Ca", "3c", 0, 0.5, 0.5], ["Mg", "1a", 0, 0, 0], ["O", "1b", 0.5, 0.5, 0.5]], "relaxed_in": "r²SCAN", "starting_structure": "a calculated one from the Alexandria database"}, "values": {"mean_charges_e": {"Ca": 1.26, "Mg": -2.17, "O": -1.6}, "mean_basin_volumes_Å3": {"Ca": 16.6, "Mg": 54.2, "O": 18.0}}, "ground_state": {"method": "r²SCAN", "program": "our DFT code", "energy_above_hull_meV_per_atom": 84, "magnetic_order": "none"}, "run_times": {"this_property": ["Our DFT code, r²SCAN single point with Bader charges (5 atoms, 686 k-points): 6 s on 4 vCPUs (AMD EPYC)."]}}